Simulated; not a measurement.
{"step": "SiH2Cl2* → SiHCl2* + H*", "covered_by": "Br*, 12 in the cell, or 8.8 a nm²", "face": "C54-TiSi₂(111)", "about": "Part of a network of reactions for the thermal atomic layer deposition of TiSi2 on itself. The slab was cut from the crystal at rev-vdW-DF2's lattice (a = 4.805, b = 8.267, c = 8.541 Å), and is 6.9 Å thick, with its lowest 42% of atoms held and Si outermost. In rev-vdW-DF2 it had the lowest surface energy of 26 endings of 9 low-index faces that aren't polar, each in its smallest cell, at chemical potentials midway between those of the film's equilibria with its two neighbouring solids. In rev-vdW-DF2's tests of this slab with Cl, CO and an adatom, a finer k-mesh than the energies' moved an energy of adsorption by up to 0.01 eV (1.1%), a wider cell (where the site was the same) by 0.006 eV (0.5%), and more held layers by 0.04 eV (3.5%), where the percentages are of those energies' mean size. The film is taken to be this form of the crystal, though it may grow in another, or be amorphous.", "method": "Plane-wave PAW DFT in our DFT code. rev-vdW-DF2 made the structures and vibrations, from starts that learned potentials proposed, and r²SCAN+rVV10, optB88-vdW and RPBE are single points on those structures. optB88-vdW is close kin to rev-vdW-DF2, so their agreement shows little. RPBE has no dispersion, so it binds large fragments too weakly, to the slab and to each other. A star marks what is adsorbed. Energies are electronic, with no zero-point energy unless they say so. PET-MAD ran with D3 dispersion. The slab is Ti24Si48, with its lowest 30 atoms held, in a cell of 1.36 nm² by 25 Å, with a dipole correction. Its k-mesh is 2×2 shifted for structures and 3×3 for energies, which are extrapolated from a Gaussian smearing of 0.2 eV. Each energy had a search for lower electronic states. rev-vdW-DF2's also tested for a magnet, and the other methods have spin only where it found one. In a bond or a structure the slab's atoms are marked (s) and the layer's (l), and z is from the slab's highest atom under the layer alone. Atoms count as bonded within 1.22 times the sum of their covalent radii plus 0.1 Å, and hollows of different stacking aren't told apart. Wavenumbers are with the slab held still, so by the reduced mass the stretch of a bond to one of its atoms is too low, by up to about half where that atom is much the lighter. The layer is held still too, so the stretch of a heavy atom's bond to one of its light atoms can be several times too low. The layer's copies are spectators, and whatever the equation names is added to them. Every structure has that same count, which stay whole on the slab but are arranged anew, and its energy is taken against the layer alone, as its own search arranged it, which needn't be the lowest way. What is added can squeeze the spectators into the rest of a small cell, which can cost more than on a wide face at this coverage. Only a metal atom that is added, bare or in a complex, may bond to spectators, and not if one of its ligands is their like. Any other bond to one counts as another species, and so as another step. Whether such a layer would form, or last at a process's temperature, isn't tested here. Each reactant and product is at its lowest found, in a cell of its own with the whole layer. But SiH2Cl2* was sought by landing the free molecule, so a lower form may lie behind a barrier. A path may pass through such a form, and the values still count from the given one.", "the_layer_alone_in_rev-vdW-DF2": {"copies_by_their_bonds": {"Br to 1 Si and 1 Ti": 5, "Br to 1 Si": 4, "Br to 1 Si and 2 Ti": 2, "Br to 2 Si and 1 Ti": 1}, "it_rebuilds_the_face": "It moves atoms of the slab by up to about 1.8 Å."}, "search": "The learned potential PET-MAD began 18 scans and 40 guesses with the bonds half made, tried tops in 112 further arrangements of the spectators, and refined the lowest. DFT tried 1 of its lowest paths, and a lower one may exist. Moves between sites, of the spectators too, are taken to be faster than the step.", "known_errors": ["Against 15 barriers of small molecules on Ru, Rh, Ir and NiAl, derived from measurements (three are those of functionals that match molecular beams, one of them RPBE), the mean absolute error was 0.41 eV (46% of the mean size) in rev-vdW-DF2, 0.50 (55%) in r²SCAN+rVV10, 0.35 (39%) in optB88-vdW and 0.16 (18%) in RPBE. On average rev-vdW-DF2 put the 7 from the gas 0.56 eV (77%) too low, the 5 splittings on the surface 0.29 eV (31%) too low and the 3 recombinations 0.28 eV (22%) too high. In rev-vdW-DF2, 29 differences between them of over 0.2 eV (0.87 on average) were 58% off, and 86% had the right sign. So rev-vdW-DF2 missed our pass mark (0.2 eV and 25%, with differences under 50% off and 85% right in sign). RPBE met it. Trends between faces are barely tested. No measured case had a halogen, a precursor or a large ligand, or was on Mo or a silicide.", "That check is of clean faces. Among spectators only two values were checked, water's binding among O on Ru and CO's barrier to burning among O on Rh (with 0.44 of a layer, against the measured 0.5), and the mean absolute error was 0.18 eV (20% of the mean size) in rev-vdW-DF2, 0.33 (37%) in r²SCAN+rVV10, 0.18 (21%) in optB88-vdW and 0.27 (30%) in RPBE. These are too few for a pass.", "A lower arrangement may exist. A fragment that is no step's reactant has seldom had such a start.", "Of 161 random states and tops on covered faces, a search twice as long from another seed found one lower by over 0.1 eV for 29 (18%), by 1.12 eV at most, and only a higher one for 25. It found one for 1 of the 2 that had none.", "In 14 random cases with no spin in the narrower cells, VASP's r²SCAN+rVV10 gave the saddles' heights over their two ends within 0.008 eV of this program's on average (1.0% of their mean size), and 0.04 eV at worst."], "outcome": "The top is a saddle that was converged on DFT's forces, with a negative curvature along its mode. DFT relaxations from its two sides gave the structures before and after it. Those could stop at 0.05 eV/Å, so either may be a shelf and no true minimum.", "top_above_the_free_molecule_eV": {"covered": {"r²SCAN+rVV10": 0.97, "optB88-vdW": 0.79, "RPBE": 2.16, "signs": "agree"}}, "top_above_the_products_eV": {"covered": {"rev-vdW-DF2": 0.74, "r²SCAN+rVV10": 0.76, "optB88-vdW": 0.87, "RPBE": 0.99, "range": "0.25 eV, 30% of their mean size (0.13 eV without RPBE)"}}, "rates": {"about": "By transition-state theory, at kT/h over the highest in free energy of the top and the two sides, with no tunnelling, diffusion or count of equivalent paths. Where two fragments meet, a constant is per site, and is to be multiplied by both coverages. The adsorbate's atoms vibrate harmonically on a rigid slab, with imaginary modes and those under 50 cm⁻¹ raised to that, which understates the entropy of what is loosely bound. They leave out the layer's own vibrations and the entropy of its arrangements. The reactants apart have no energy here, so no rise to them is counted.", "°C": [200, 300, 400], "backward": {"rev-vdW-DF2_zero_point_change_to_the_top_eV": -0.09, "rev-vdW-DF2_prefactor_over_the_top_at_300_°C_per_s": "1.0e+13", "log10_rate_constant_per_s": {"rev-vdW-DF2": [6.0, 7.3, 8.2], "r²SCAN+rVV10": [5.8, 7.1, 8.1], "optB88-vdW": [4.6, 6.2, 7.2], "RPBE": [3.3, 5.1, 6.3], "range": [2.7, 2.2, 1.9], "range_without_RPBE": [1.4, 1.1, 1.0]}}}, "in_rev-vdW-DF2": {"apart": {"SiHCl2*": "Si to 1 Si", "H*": "H to 1 Si and 1 Ti"}, "along_the_path": {"before": {"eV_against_the_top_on_the_structures_mesh": -1.12, "parting_Si2–H4_Å": 1.49, "bonded": "no bond to the slab"}, "top": {"eV_against_the_top_on_the_structures_mesh": 0.0, "parting_Si2–H4_Å": 1.9, "bonded": "Si to 1 Si; H to 1 Si"}, "after": {"eV_against_the_top_on_the_structures_mesh": -0.89, "parting_Si2–H4_Å": 3.0, "bonded": "Si to 1 Si; H to 1 Si and 1 Ti"}}, "at_the_top": {"bonds_to_the_slab_Å": {"Si2–Si(s)": [2.62], "H4–Si(s)": [1.63]}, "own_bonds_Å": {"Cl1–Si2": 2.06, "Si2–H3": 1.49, "Si2–H4": 1.9, "Si2–Cl5": 2.06}, "bader_charge_e": -0.31, "bader_charges_e": {"Cl1": -0.72, "Si2": 2.26, "H3": -0.59, "H4": -0.55, "Cl5": -0.72}, "work_function_eV": {"the_layer_alone": 5.2, "with_it": 5.24}, "wavenumbers_cm-1": "755i 57 63 80 98 108 201 212 482 543 619 687 724 1476 2151", "to_the_nearest_spectators_Å": ["H4–Br(l) 2.60", "Cl1–Br(l) 3.41", "Cl5–Br(l) 3.44"], "structure_Å": "Cl1 0.00 0.00 3.16; Si2 1.70 0.60 2.17; H3 1.76 2.08 2.32; H4 1.51 -0.70 0.80; Cl5 3.30 -0.22 3.17; Si(s) 1.77 0.34 -0.43; Br(l) 1.15 -3.04 1.87; Br(l) -1.44 1.87 0.69; Br(l) 4.38 -1.30 0.09"}}, "notes": ["In rev-vdW-DF2 the reactant's state has a rearranged layer and slab, which by themselves lie 0.73 eV below those against which the top is taken. The path wasn't joined to it, so no energy or rate is taken from that state.", "On the clean face's lowest proposed path DFT found no saddle, as it only falls towards the products, so there is no top to compare."], "doubts": ["Some of these results are doubtful; see the notes after them."], "notes_on_the_results": {"doubts": ["SiHCl2*, with the layer, moves an atom of the slab by about 1.88 Å, so it doesn't simply lie on the face as that was cut.", "In rev-vdW-DF2 1 of 5 starts of SiHCl2* didn't stay as they were. The lowest of those moved an atom of the surface by 2.5 Å, 0.56 eV below the given state, which may be short-lived.", "H*, with the layer, moves an atom of the slab by about 2.14 Å, so it doesn't simply lie on the face as that was cut.", "The top, with the layer, moves an atom of the slab by about 2.32 Å, so it doesn't simply lie on the face as that was cut.", "The layer itself may not last. In rev-vdW-DF2 a structure of it in which one of the slab's atoms left its site lay 0.65 eV lower, and was set aside."]}, "run_times": ["a search for a fragment's layers with the learned potential PET-MAD (96 atoms): 2,700 s on 16 vCPUs (AMD EPYC).", "anneals by molecular dynamics, and relaxations with a learned potential, and not DFT (84 atoms): 110 s on one shared H100.", "relaxations with a learned potential, and not DFT (84 atoms): 3 s on one shared H100.", "rev-vdW-DF2 relaxation of a slab in our DFT code, 5 runs (84 atoms): 72 to 117 s each on 16 vCPUs (AMD EPYC).", "rev-vdW-DF2 single point on a slab in our DFT code, with a search for lower electronic states, 4 runs (84 to 89 atoms): 20 to 773 s each on 16 vCPUs (AMD EPYC, Intel Xeon).", "a search for a fragment's poses with the learned potential PET-MAD (77 atoms): 497 s on 16 vCPUs (AMD EPYC).", "a search for a step's saddles with the learned potential PET-MAD, 2 runs (77 to 89 atoms): 532 to 3,755 s each on 16 vCPUs (AMD EPYC, Intel Xeon).", "a search for a fragment's poses among spectators with the learned potential PET-MAD (89 atoms): 337 s on 16 vCPUs (AMD EPYC).", "rev-vdW-DF2 search for a saddle and its ends in our DFT code, with the learned potential PET-MAD choosing the steps (89 atoms): 560 s on 16 vCPUs (AMD EPYC).", "r²SCAN+rVV10 single point on a slab in our DFT code, with a search for lower electronic states, 2 runs (84 to 89 atoms): 197 to 221 s each on 16 vCPUs (Intel Xeon).", "optB88-vdW single point on a slab in our DFT code, with a search for lower electronic states, 2 runs (84 to 89 atoms): 98 to 135 s each on 16 vCPUs (Intel Xeon).", "RPBE single point on a slab in our DFT code, with a search for lower electronic states, 2 runs (84 to 89 atoms): 39 to 41 s each on 16 vCPUs (AMD EPYC).", "rev-vdW-DF2 force constants of an adsorbate by finite differences in our DFT code (89 atoms): 936 s on 16 vCPUs (Intel Xeon)."]}